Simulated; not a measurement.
{"formula": "LaRuGe", "space_group": "P4/nmm", "property": "phonon-limited electrical resistivity", "method": {"name": "Harmonic phonons and their coupling to the electrons by linear response in r²SCAN, without spin–orbit coupling, and then the Boltzmann equation, whose result our own script scales to the converged plasma energy", "program": "dft", "known_error": "In our tests it gave 0.35 to 1.6 times the measured resistivities of 37 compounds, and typically 0.85 times."}, "notes": ["The mesh of phonons stands for a supercell 11 Å wide. The electrons' smearing of 0.4 eV, with which the phonons were calculated, can hide a weak charge-density wave. For the sums over the Fermi surface, the phonons and their coupling were interpolated onto a much denser mesh.", "The resistivity that is given without an axis is the inverse of the conductivity's mean over directions, the mean free path is a mean too, and the plasma energy a root mean square.", "In our tests on 20 superconductors, λ in r²SCAN was typically 1.5 times the value inferred from experiment."], "caution": "Some of these results are doubtful; see the notes after them.", "structure": {"origin_choice": 2, "cell": {"a": 4.338, "c": 7.078}, "sites": [["La", "2c", 0.25, 0.25, 0.3073], ["Ru", "2a", 0.75, 0.25, 0], ["Ge", "2c", 0.25, 0.25, 0.8193]], "relaxed_in": "r²SCAN", "starting_structure": "a calculated one from the Materials Project"}, "values": {"resistivity_300K_microohm_cm": 68, "resistivity_by_axis_300K_microohm_cm": {"a": 79, "c": 54}, "resistivity_rise_300K_percent_per_K": 0.35, "resistivity_77K_microohm_cm": 13, "resistivity_of_8nm_wire_along_best_of_three_axes_300K_microohm_cm": 65, "current_weighted_mean_free_path_300K_nm": 2.4, "drude_lifetime_300K_fs": 6.8, "electronic_thermal_conductivity_by_wiedemann_franz_300K_W_per_m_K": 11, "plasma_energy_eV": 3.2, "plasma_energy_by_axis_eV": {"a": 3.1, "c": 3.6}, "root_mean_square_fermi_speed_1e6_m_per_s": 0.32, "states_of_both_spins_at_fermi_level_per_eV_per_atom": 0.87, "electron_phonon_coupling_lambda": 0.57, "transport_electron_phonon_coupling": 0.64, "phonon_energy_below_which_half_of_the_transport_coupling_lies_meV": 12, "phonon_energy_below_which_half_of_the_resistivity_at_77K_lies_meV": 11}, "ground_state": {"method": "r²SCAN", "program": "dft", "energy_above_hull_meV_per_atom": 0, "magnetic_order": "none"}, "notes_on_the_results": {"notes": ["The density of states is averaged over much less than 0.1 eV, and a mean over that range differs from it.", "In μΩ cm, the resistivity is 1207 times the transport coupling, λ_tr, over the square of the plasma energy in eV, times 0.97 for how fully 300 K excites the phonons, and times 0.96 for the rest: the current favours the states that scatter least, and the bands change within kT of the Fermi level. The rise with temperature and the value at 77 K are by Ziman's formula, which at 77 K lay 10 to 80% above the full Boltzmann equation in our tests.", "The mean free path is so short that a real crystal's resistivity would begin to saturate, below the value given. The wire is a square one along c, the best of three directions at right angles, whose walls scatter every electron diffusely. Wires in other directions may differ: in our two tests on cubic metals, they gave up to 7% more in NiAl, and about twice as much in ReO₃.", "The mean free path isn't scaled to the converged plasma energy, and its convergence with the mesh for the Fermi surface wasn't checked. With an eighth of the points on the mesh for the Fermi surface, the resistivity comes out 2% lower, and changes by up to 2% along single directions, and the wire's differs by 2%. The full mesh's density of states is within 3% of the converged one. The phonons' own mesh wasn't refined. At q = (0, 0, 0.5), q = (0.5, 0, 0.5) and q = (0.5, 0.5, 0.5) in the reciprocal axes of the cell that is given, where a distortion would double the primitive cell, the phonons are merely interpolated, so an instability there could be missed."]}, "run_times": {"this_property": ["r²SCAN single point, 2 runs (6 atoms): 6 s (64 k-points) and 14 s (640 k-points) on 4 vCPUs (Intel Xeon).", "r²SCAN relaxation (6 atoms, 294 k-points, 2 steps): 10 s on 4 vCPUs (Intel Xeon).", "r²SCAN DFPT electron–phonon coupling with its ground state, Boltzmann resistivity and Eliashberg equations (6 atoms, 216 k-points, 8-point q-mesh, 4,096-point fine k- and q-mesh): 44 min on 16 vCPUs (Intel Xeon).", "Together these used 12 vCPU-hours."]}}